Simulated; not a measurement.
{"formula": "Zn3PI3", "space_group": "Pm", "property": "relaxed structure and formation energy", "method": {"name": "r²SCAN+rVV10", "program": "our DFT code"}, "notes": ["A learned potential took the relaxation's first steps, and DFT finished it. No distortion of lower symmetry was looked for, except any that an order of spins or orbitals brings, so the crystal may be unstable against one.", "The values with spin–orbit coupling rest on a further run, with no atom moved. All the others leave it out. In our tests on six compounds, our DFT code and VASP differed by 0.01 eV per atom on average in the coupling's effect on the formation energy.", "The hull is built from a list of measured and predicted phases of these elements, in the same method. Most of those were relaxed by a learned potential and then loosely by DFT, which in a few left the potential's cell as it was.", "A label such as Zn1 counts that element's sites, in the structure's order.", "Our list of phases has no other structure of this formula, so none was compared.", "The gap in r²SCAN+rVV10 is typically 20 to 30% too narrow, by our tests.", "With spin–orbit coupling a gap in r²SCAN+rVV10 is usually too narrow, so it needn't be nearer the real one than the gap without."], "values": {"formation_energy_eV_per_atom": -0.536, "energy_above_hull_meV_per_atom": 0, "cohesive_energy_eV_per_atom": 2.39, "band_gap_eV": 2.54, "gap_is_direct": true, "least_direct_gap_eV": 2.54, "density_g_per_cm3": 4.93, "volume_Å3_per_atom": 29.23, "magnetic_order": "none", "formation_energy_with_spin_orbit_eV_per_atom": -0.525, "band_gap_with_spin_orbit_eV": 2.37, "least_direct_gap_with_spin_orbit_eV": 2.37, "dimensions_of_bonding": 3, "is_polar": true, "nearest_neighbours_Å": {"Zn–P": 2.29, "Zn–I": 2.61}, "neighbours": {"Zn1 and Zn2": "1 P at 2.29 Å and 3 I at 2.61 to 2.73 Å [ZnPI₃ tetrahedron, angles 98 to 121°]", "Zn3": "2 P at 2.30 Å (126° apart) and 2 I at 2.79 and 2.85 Å [ZnP₂I₂ tetrahedron, angles 97 to 126°]", "P": "4 Zn (2 at 2.29 and 2 at 2.30 Å)", "I1": "2 Zn at 2.61 and 2.62 Å (106° apart)", "I2 and I3": "3 Zn at 2.73 to 2.85 Å"}, "shortest_distances_of_other_pairs_Å": {"Zn–Zn": 3.59}, "lowest_mixture_of_other_formulas": [{"formula": "Zn2PI", "space_group": "I-42d", "share_of_atoms": 0.571, "formation_energy_eV_per_atom": -0.426, "structure_is_from": "OQMD"}, {"formula": "ZnI2", "space_group": "I4_1/acd", "share_of_atoms": 0.429, "formation_energy_eV_per_atom": -0.673, "structure_is_from": "the Materials Project"}], "energy_above_that_mixture_meV_per_atom": -4}, "measured": ["Measured on Zn3PI3 (disordered defect zincblende, F-43m): density 4.87 g/cm³."], "structure": {"cell": {"a": 6.858, "b": 4.112, "c": 7.256, "beta": 90.15}, "sites": [["Zn", "1a", 0, 0, 0], ["Zn", "1a", 0.4563, 0, 0.7357], ["Zn", "1b", 0.0295, 0.5, 0.5956], ["P", "1a", 0.1235, 0, 0.7078], ["I", "1a", 0.6235, 0, 0.0592], ["I", "1b", 0.1303, 0.5, 0.2142], ["I", "1b", 0.6257, 0.5, 0.547]], "relaxed_in": "r²SCAN+rVV10", "before_relaxation": {"source": "a calculated one, made by putting other elements into a structure from the Materials Project or the Crystallography Open Database and relaxing it with the learned potential PET-OMat", "space_group": "Pm", "cell": {"a": 6.998, "b": 4.186, "c": 7.435, "beta": 90.37}, "sites": [["Zn", "1a", 0, 0, 0], ["Zn", "1a", 0.4527, 0, 0.7343], ["Zn", "1b", 0.0274, 0.5, 0.6015], ["P", "1a", 0.1212, 0, 0.711], ["I", "1a", 0.6249, 0, 0.0516], ["I", "1b", 0.1222, 0.5, 0.2163], ["I", "1b", 0.6239, 0.5, 0.5495]]}}, "notes_on_the_results": {"notes": ["Through their 1 P and 3 I, Zn1 and Zn2 each share corners with 8 Zn (Zn–P/I–Zn 98 to 118°). Through its 2 P and 2 I, Zn3 shares corners with 10 Zn (Zn–P/I–Zn 103 to 126°).", "The formation energy is relative to hcp Zn, black P (measured enthalpies usually start from red P or else from white P, which lies higher) and solid I₂.", "The relaxed crystal is itself among the listed phases, one built by analogy with a form of Cd₃PI₃.", "No moments survive from a start with parallel spins.", "The band gap is direct, at Γ."], "on_the_method": {"known_error": "On compounds with a large volume per atom in our tests, it missed measured formation enthalpies by 0.06 eV per atom and volumes by 1.7% on average. Its competing phases and elements may have used any of our builds. Put on one zero, their energies agreed within 0.13 meV per atom in nine of ten, but about one magnetic run in fifty ended in another state."}}, "run_times": {"relaxation_and_ground_state": ["Our DFT code, r²SCAN+rVV10 single point, 3 runs (7 atoms): from 7 s (32 k-points) to 22 s (180 k-points) on 4 vCPUs, summing to 49 s.", "Our DFT code, r²SCAN+rVV10 relaxation (7 atoms, 48 k-points, 6 steps): 30 s on 4 vCPUs (Intel Xeon).", "Our DFT code, r²SCAN+rVV10 single point with band energies (7 atoms, 48 k-points, bands at 100 k-points): 9 s on 16 vCPUs (AMD EPYC).", "Our DFT code, r²SCAN+rVV10 single point with band energies (7 atoms, 48 k-points, bands at 16 k-points): 15 s on 4 vCPUs (Intel Xeon).", "Our DFT code, r²SCAN+rVV10+SOC single point with band energies, 2 runs (7 atoms, 32 k-points): 8 s (bands at 12 k-points) and 8 s (with a search for the band edges over many further k-points) on 16 vCPUs (AMD EPYC).", "Together these used 13 vCPU-minutes."]}}